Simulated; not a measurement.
{"formula": "Pt4Cu3Al2", "space_group": "P-3m1", "property": "plasma frequency and Fermi velocity", "method": {"name": "r²SCAN", "program": "The DFT code and BoltzTraP2 26.3.1", "known_error": "In our tests on 28 metals, its plasma frequencies missed the measured ones by 13% in the median and were mostly too high, most of all in the magnets Fe and FeSn, at 1.7 and 2.6 times the measured."}, "notes": ["BoltzTraP2 interpolated the bands from 464 irreducible k-points. The sums over the Fermi surface are at 300 K, without spin–orbit coupling. The plasma frequency is Drude's, unscreened. All electrons are taken to have one mean free path λ, which isn't calculated. Correlations that make electrons heavier are left out."], "values": {"plasma_frequency_eV": 5.73, "rms_fermi_velocity_1e5_m_per_s": 9.17, "resistivity_times_mean_free_path_1e-16_ohm_m2": 14.1, "lowest_plasma_frequency_eV": 3.98, "highest_plasma_frequency_eV": 6.43, "resistivity_times_mean_free_path_along_best_axis_1e-16_ohm_m2": 11.4, "resistivity_times_mean_free_path_along_worst_axis_1e-16_ohm_m2": 27.4}, "structure": {"cell": {"a": 4.206, "c": 7.961}, "sites": [["Pt", "2c", 0, 0, 0.3245], ["Pt", "2d", "1/3", "2/3", 0.112], ["Cu", "1a", 0, 0, 0], ["Cu", "2d", "1/3", "2/3", 0.4641], ["Al", "2d", "1/3", "2/3", 0.7805]], "relaxed_in": "r²SCAN", "starting_structure": "a calculated one from the Alexandria database"}, "ground_state": {"method": "r²SCAN", "program": "dft", "energy_above_hull_meV_per_atom": 54, "magnetic_order": "none"}, "notes_on_the_results": {"notes": ["The plasma frequency is 6.43 eV in the ab plane and 3.98 along c, with a root mean square of 5.73. On their own k-mesh, these sums have 0.20 states per eV and atom at the Fermi level.", "The resistivity times λ is 11.4 × 10⁻¹⁶ Ω m² in the ab plane and 27.4 along c, with a harmonic mean of 14.1.", "The remaining notes are on the crystal's structure and ground state.", "The crystal's relaxation began in space group C2/m with 9 atoms in the primitive cell, and ended within 0.03 Å of the higher symmetry of space group P-3m1."]}, "run_times": {"this_property": ["r²SCAN single point with band energies, 3 runs (9 atoms, 360 k-points): from 9 s (bands at 320 k-points) to 23 s (bands at 464 k-points) on 16 vCPUs (AMD EPYC), summing to 45 s.", "BoltzTraP2, band interpolation and Boltzmann transport, 2 runs (9 atoms, 5 bands): 13 s (464 irreducible k-points) and 14 s (168 irreducible k-points) on 4 vCPUs (Intel Xeon).", "Together these used 14 vCPU-minutes."]}}